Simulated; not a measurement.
{"formula": "CaSnIrO6", "space_group": "P-31c", "property": "band gap and magnetic moments under pressure", "method": {"name": "r²SCAN, from cells of slightly less and more volume with the shape and atoms relaxed, at 0 K", "program": "dft", "known_error": "In our tests of r²SCAN on nine mostly stiff crystals without moments, the gap's dE/d ln V was on average 1.0 eV from the measured one and its dE/dP 7 meV per GPa, though a soft crystal's error per GPa can be many times that, and those tests say nothing of a magnet's slopes."}, "notes": ["The slopes leave out spin–orbit coupling, which can change them.", "The remaining notes are on the crystal's structure and ground state.", "The magnetic orders were compared without spin–orbit coupling, which is strong on Ir, and can change which is lowest.", "r²SCAN can choose the wrong magnetic order, or give one to a crystal that really has none."], "caution": "Some of these results are doubtful; see the notes after them.", "structure": {"cell": {"a": 5.291, "c": 9.866}, "sites": [["Ca", "2b", 0, 0, 0], ["Sn", "2c", "1/3", "2/3", 0.25], ["Ir", "2d", "2/3", "1/3", 0.25], ["O", "12i", 0.0196, 0.3752, 0.6412]], "relaxed_in": "r²SCAN", "starting_structure": "a calculated one from the Alexandria database"}, "values": {"gap_slope_with_pressure_meV_per_GPa": -9.2, "gap_slope_with_log_volume_eV": 0.85, "least_direct_gap_slope_with_log_volume_eV": 0.98, "log_moment_slope_with_log_volume": 0.14, "hydrostatic_bulk_modulus_GPa": 92.3}, "ground_state": {"method": "r²SCAN", "program": "dft", "energy_above_hull_meV_per_atom": 42, "band_gap_eV": 0.65, "band_gap_with_spin_orbit_eV": 0.6, "magnetic_order": "antiferromagnetic", "kind_of_order_is_decided_in_this_method": false}, "notes_on_the_results": {"notes": ["With 2% less and more volume (steps of 0.02 in ln V), and the shape and atoms relaxed, in the same magnetic order, the pressure changes by +1.93 and −1.76 GPa, which is a bulk modulus of 92.3 GPa. Each 1% of volume changes a by 0.12% and c by 0.76%.", "The r²SCAN gap changes by −17 meV when squeezed and by +17 meV when stretched, so dE/d ln V is 0.85 eV and dE/dP is −9.2 meV per GPa.", "The least direct gap changes by −20 meV when squeezed and by +19 meV when stretched, so its dE/d ln V is 0.98 eV and its dE/dP is −10.6 meV per GPa.", "The integral of the spin density's size, which is 0.32 μB per atom, changes by −0.30% when squeezed and by +0.27% when stretched, so d ln m/d ln V is 0.14.", "A slope of under 1 eV in the volume is within the method's error, so even its sign is unsure.", "The remaining notes are on the crystal's structure and ground state.", "The magnetic order is undecided, since the states that were compared may fill their orbitals differently.", "Without a U, the gap in r²SCAN of a compound with moments on an open d shell can be several times too narrow."]}, "run_times": {"this_property": ["r²SCAN relaxation in a fixed cell, 7 runs (36 atoms, 90 k-points, spin-polarised): from 20 s (1 step) to 1.7 min (5 steps) on 16 vCPUs, summing to 6.7 min.", "r²SCAN single point with band energies, 3 runs (36 atoms, 90 k-points, spin-polarised): from 59 s (bands at 64 k-points) to 68 s (bands at 58 k-points) on 16 vCPUs (AMD EPYC), summing to 3.2 min.", "Together these used 2.6 vCPU-hours."]}}